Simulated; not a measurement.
{"formula": "Cr4SnTe8", "space_group": "R-3m", "property": "orbital make-up of the electronic states", "method": {"name": "r²SCAN+rVV10, with Löwdin's projections of the states", "program": "our DFT code", "known_error": "In our tests on 61 crystals, our DFT code and VASP agreed within 0.05 eV on a centre and 1 point on a share nine times in ten, but another choice of orbitals often changes a share by 10 to 60% of itself, and typically moves a centre by 0.1 eV, or by 0.3 for an early metal's d and 0.7 for a metal's p."}, "notes": ["Our DFT code projects the states on free atoms' orbitals, made orthogonal by Löwdin's method, and our own script averages over energy, so counts and shares are approximate.", "A shell's centre is the mean energy of the middle 80% of its filled states, over all its element's atoms, and its marks are the means around their 10% and 90% points. Its count includes its share of the bonds, so a formally empty shell has one too.", "Energies are from the Fermi level, and states are counted down to −17 eV. A shell may have gaps between its marks, so its centre is a mean and needn't be a level. Weight in a distant band can pull a mark far out, and the centre too.", "Densities of states are of both spins, and are converged to about 5%, except beside narrow peaks and in dips. Those at the Fermi level are averaged over about 0.1 eV, so beside a steep edge they take in its tail.", "The rest of the states lies in shells that aren't named, such as most elements' outer s, or in no orbital, as between the atoms. Most metals' empty p shells aren't projected on, so their neighbours' counts and shares take in part of that weight.", "These states are calculated without spin–orbit coupling, which would split Sn 5p and Te 5p.", "The remaining notes are on the crystal's structure and ground state.", "r²SCAN+rVV10 can give a metal moments that are too large, or that the real one lacks, and can choose the wrong order."], "values": {"filled_shells": {"Cr 3d": {"electrons_per_atom": 4.9, "centre_eV": -1.92, "lower_mark_eV": -4.0, "upper_mark_eV": -0.8}, "Sn 5s": {"electrons_per_atom": 1.8, "centre_eV": -6.4, "lower_mark_eV": -10.7, "upper_mark_eV": -1.1}, "Sn 5p": {"electrons_per_atom": 1.9, "centre_eV": null, "lower_mark_eV": null, "upper_mark_eV": -1.5}, "Te 5s": {"electrons_per_atom": 1.8, "centre_eV": -10.98, "lower_mark_eV": -12.0, "upper_mark_eV": -8.0}, "Te 5p": {"electrons_per_atom": 4.4, "centre_eV": -2.5, "lower_mark_eV": -4.6, "upper_mark_eV": -0.7}}, "states_at_the_fermi_level_per_eV_per_atom": 0.37, "mean_states_per_eV_per_atom_in_ranges_from_the_fermi_level": {"−1.5 to 0 eV": 0.93, "−0.3 to 0 eV": 0.59, "0 to 0.3 eV": 0.28, "0 to 1.5 eV": 0.24}, "shares_at_the_fermi_level_percent": {"Te 5p": 69, "Cr 3d": 20, "Sn 5s": 3, "Sn 5p": 2, "Te 5s": 2, "the rest": 4}, "states_at_the_fermi_level_per_eV_per_atom_of_its_element": {"Cr 3d": 0.23, "Sn 5s": 0.17, "Sn 5p": 0.12, "Te 5s": 0.01, "Te 5p": 0.41}}, "structure": {"cell": {"a": 7.747, "c": 21.558}, "sites": [["Cr", "3a", 0, 0, 0], ["Cr", "9e", 0.5, 0, 0], ["Sn", "3b", 0, 0, 0.5], ["Te", "6c", 0, 0, 0.259], ["Te", "18h", 0.1671, 0.8329, 0.5947]], "relaxed_in": "r²SCAN+rVV10", "starting_structure": "a calculated one from the Alexandria database"}, "ground_state": {"method": "r²SCAN+rVV10", "program": "our DFT code", "energy_above_hull_meV_per_atom": 56, "magnetic_order": "ferromagnetic"}, "notes_on_the_results": {"notes": ["Part of Sn 5p lies far down, among the s bands, which pull its lower mark down to −11.3 eV, and can pull its centre too, which comes out at −4.69 eV, so neither is given as a value.", "Within 1.5 eV of the Fermi level the density of states, per eV and atom and averaged over about 0.1 eV, is highest (1.99) at −1.45 eV. It stays above half of that from −2.48 to −1.07 eV, which reaches beyond those 1.5 eV. Within 1.5 eV of the Fermi level it is lowest (0.16) at +1.00 eV."]}, "run_times": {"this_property": ["Our DFT code, r²SCAN+rVV10 single point with density of states (13 atoms, 6×6×6 k-mesh, 10×10×10 k-mesh for the density of states, spin-polarised): 62 s on 16 vCPUs (AMD EPYC)."]}}